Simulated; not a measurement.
{"formula": "Mg5ZrRh6", "space_group": "Cmmm", "property": "Bader charges", "method": {"name": "r²SCAN, with Bader's analysis of the density", "program": "our DFT code", "known_error": "In our tests on over 100 crystals, our DFT code's and VASP's mean charges of an element differed by 0.01 e in the median, and by about 0.3 e at most, in perchlorates, where our DFT code's match a calculation with all the electrons."}, "notes": ["Sites are numbered by element in the order of the structure's list, and are given only where an element's atoms differ by 0.05 e or more.", "A Bader charge is not an oxidation state: in a salt it's usually smaller, and in an alloy it also counts how the atoms share the space.", "Our own script averages the atoms' charges, and gives any maximum of the density on a bond between two like atoms of a non-metal or metalloid to those atoms.", "Electrons between the atoms, as in an electride, count as an atom's unless the density has a maximum there."], "values": {"mean_charges_e": {"Mg": 1.58, "Zr": 1.63, "Rh": -1.59}, "charges_of_unlike_sites_e": {"Rh1": -1.53, "Rh2": -1.62}, "mean_basin_volumes_Å3": {"Mg": 5.2, "Zr": 12.5, "Rh": 24.0}}, "structure": {"cell": {"a": 4.419, "b": 13.191, "c": 6.258}, "sites": [["Mg", "2a", 0, 0, 0], ["Mg", "4i", 0, 0.3333, 0], ["Mg", "4j", 0, 0.3297, 0.5], ["Zr", "2d", 0, 0, 0.5], ["Rh", "4l", 0, 0.5, 0.249], ["Rh", "8n", 0, 0.1658, 0.2492]], "relaxed_in": "r²SCAN", "starting_structure": "a calculated one from the Alexandria database"}, "ground_state": {"method": "r²SCAN", "program": "our DFT code", "energy_above_hull_meV_per_atom": 0, "magnetic_order": "none"}, "run_times": {"this_property": ["Our DFT code, r²SCAN single point with Bader charges (12 atoms, 480 k-points): 34 s on 4 vCPUs (AMD EPYC)."]}}